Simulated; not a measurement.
{"formula": "V2RuIr", "space_group": "P2_1/m", "property": "magnetic ground state among collinear orders", "method": {"name": "r²SCAN", "program": "dft", "known_error": "On metals of V to Ni other than oxides and halides in our tests, it told rightly whether a magnet has a net moment or is an antiferromagnet in 82 of 96, made strong magnets' net moments 14% too large on average, and gave moments to 13 of 22 that have no magnetic order. Its competing phases and elements may have used any of our builds. Put on one zero, their energies agreed within 0.13 meV per atom in nine of ten, but about one magnetic run in fifty ended in another state."}, "notes": ["The moments are spins alone, and a site's is that within a sphere whose radius is about 0.4 of its atom's shortest bond.", "A label such as V1 counts that element's sites, in the structure's order.", "The values with spin–orbit coupling rest on a further run, with no atom moved and the spins started along c. All the others leave it out.", "Moments that are too large can reverse the polarisation's sign, as they do in iron.", "In our tests r²SCAN made most magnetic metals' net moments too large, a few by over half. A weak moment can be several times too large, and even a large one may not be real."], "caution": "Some of these results are doubtful; see the notes after them.", "values": {"magnetic_order": "ferromagnetic", "kind_of_order_is_decided_in_this_method": false, "net_moment_μB_per_formula_unit": 0.54, "magnetisation_T": 0.12, "site_moments_μB": {"V1": 0.51, "V2": -0.05}, "spin_polarisation_at_fermi_level_percent": -34, "with_spin_orbit": {"sizes_of_spin_moments_μB": {"V": {"from": 0.05, "to": 0.52}}, "net_spin_moment_μB_per_formula_unit": 0.55}, "without_it_on_the_same_k_points": {"sizes_of_spin_moments_μB": {"V": {"from": 0.04, "to": 0.55}}, "net_spin_moment_μB_per_formula_unit": 0.6}, "list_of_orders": [{"order": "parallel spins", "energy_meV_per_magnetic_atom": 0}, {"order": "spins opposed in all of the V1–V1 pairs at 2.54 Å, all at 4.62 Å and all at 4.65 Å", "energy_meV_per_magnetic_atom": 7.0}, {"order": "spins opposed in half of the V1–V1 pairs at 2.54 Å, half at 4.62 Å and half at 4.65 Å", "energy_meV_per_magnetic_atom": 7.3}, {"order": "spins opposed in none of the V1–V1 pairs at 2.54 Å, all at 4.62 Å and none at 4.65 Å", "energy_meV_per_magnetic_atom": 8.6}]}, "structure": {"cell": {"a": 5.171, "b": 4.105, "c": 5.18, "beta": 98.83}, "sites": [["V", "2e", 0.0929, 0.25, 0.4034], ["V", "2e", 0.6484, 0.25, 0.8288], ["Ru", "2e", 0.6005, 0.25, 0.3459], ["Ir", "2e", 0.1575, 0.25, 0.9088]], "relaxed_in": "r²SCAN", "starting_structure": "a calculated one from the Alexandria database"}, "ground_state": {"method": "r²SCAN", "program": "dft", "energy_above_hull_meV_per_atom": 19}, "notes_on_the_results": {"notes": ["By their coarse meshes of k-points, the list's energies can be several meV off.", "The polarisation is averaged over about 0.1 eV, and is negative since it favours the minority spin.", "The magnetic order is undecided, since the lowest states are too close to rank with confidence. One of them has opposed spins and no net moment, and the values are for another.", "This is the lowest state found from 12 collinear starts. The list's distances and energies, per magnetic atom, are from rougher runs with fewer k-points, on the structure relaxed from parallel spins. With the two compared states relaxed and with the full k-points, the best other state lies 2.7 meV per magnetic atom higher. The list leaves out further states, from +9.6 up. The atoms that count as magnetic here are half of the V."]}}